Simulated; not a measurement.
{"material": "amorphous Al₇₀Si₃₀ oxide", "nominal_atomic_percent": {"Al": 26.42, "O": 62.26, "Si": 11.32}, "how_its_cells_were_made": "The learned potential PET-MAD-S 1.6 cooled 6 melts of about 98 atoms (starting temperature 3600 to 4200 K) at 80 to 92 K/ps, with its pressure corrected to DFT's, to 45% of their starting temperature, and then to 300 K in a few ps. VASP, in r²SCAN+rVV10 without spin, then relaxed each glass's atoms and volume at 0 K. Springs kept the hot anions from pairing. So fast a quench leaves more disorder than a real glass has, and the composition may really crystallise or unmix.", "cell": "Number 5 of 6. One cell's values scatter about the glass's.", "atoms_in_the_cell": {"Al": 26, "O": 63, "Si": 12}, "structure": {"method": "A learned potential's quench, last relaxed in r²SCAN+rVV10 by our DFT code.", "cubic_cell_side_angstrom": 10.621, "positions_angstrom": {"Al": [[4.58, 8.67, 5.12], [3.56, 2.02, 9.26], [7.61, 4.25, 4.61], [3.24, 9.42, 9.97], [3.38, 0.99, 1.6], [6.52, 6.8, 5.47], [9.54, 2.77, 2.57], [10.29, 8.58, 3.33], [6.83, 9.57, 6.88], [3.76, 10.6, 7.17], [9.43, 8.05, 6.36], [7.42, 1.8, 5.77], [3.48, 6.12, 1.54], [3.75, 5.96, 6.93], [2.41, 9.16, 2.58], [6.78, 1.15, 9.44], [0.92, 8.02, 0.59], [7.76, 0.2, 1.66], [4.27, 3.61, 1.3], [0.4, 9.32, 8.53], [0.82, 5.51, 5.63], [8.55, 7.62, 1.47], [2.8, 4.52, 4.21], [7.6, 9.53, 4.14], [6.3, 9.24, 9.95], [10.27, 5.3, 2.91]], "O": [[6.88, 2.59, 4.15], [5.85, 4.26, 1.74], [10.43, 0.02, 9.41], [4.98, 6.73, 2.13], [3.15, 0.21, 8.85], [3.66, 5.04, 0.09], [2.73, 6.13, 8.37], [5.27, 1.89, 9.32], [1.21, 8.66, 4.24], [0.18, 2.5, 10.09], [1.06, 5.18, 3.88], [0.61, 9.18, 1.9], [8.15, 6.28, 8.88], [7.51, 6.3, 1.52], [3.25, 2.3, 0.46], [4.81, 4.76, 7.55], [9.56, 8.31, 8.31], [6.69, 5.68, 3.92], [7.6, 7.95, 6.61], [6.88, 10.16, 8.51], [3.72, 9.05, 3.69], [9.91, 7.42, 0.13], [1.1, 5.06, 10.15], [0.02, 3.97, 1.68], [2.59, 5.66, 5.65], [0.61, 3.86, 6.13], [7.04, 5.05, 6.19], [3.52, 1.67, 6.79], [7.58, 0.07, 5.68], [2.43, 2.63, 4.49], [9.2, 8.89, 4.7], [2.86, 9.28, 6.33], [2.29, 7.39, 1.5], [8.42, 9.23, 2.32], [4.76, 1.22, 4.66], [2.7, 3.44, 8.77], [10.29, 1.8, 7.55], [4.74, 8.64, 9.7], [6.26, 2.55, 6.79], [10.59, 1.93, 3.62], [6.71, 0.23, 3.14], [0.35, 9.18, 6.74], [7.71, 8.3, 10.43], [8.37, 1.76, 9.31], [1.6, 8.65, 9.68], [4.35, 3.86, 5.01], [1.28, 0.46, 5.29], [10.16, 6.57, 5.94], [5.16, 9.79, 6.49], [6.97, 4.06, 8.75], [3.26, 4.59, 2.5], [4.84, 1.91, 2.22], [3.21, 9.97, 1.02], [9.83, 6.98, 2.66], [9.09, 4.47, 10.45], [6.66, 0.07, 0.32], [8.72, 2.97, 5.77], [6.33, 8.38, 4.49], [2.2, 0.63, 2.86], [8.95, 4.25, 3.45], [9.49, 4.26, 7.95], [4.82, 7.08, 6.02], [8.61, 1.66, 1.7]], "Si": [[6.2, 4.09, 7.32], [6.23, 5.74, 2.28], [2.61, 4.9, 9.41], [5.79, 1.56, 3.47], [3.87, 2.39, 5.4], [0.0, 3.99, 0.04], [1.45, 9.52, 5.59], [9.94, 1.51, 9.12], [8.39, 4.7, 9.02], [8.82, 7.55, 9.51], [9.98, 3.21, 6.82], [1.4, 1.43, 4.02]]}}, "density": {"method": "The volume that VASP's r²SCAN+rVV10 gave after the learned potential's quench.", "known_error": "It was 4% from the measured density (root mean square) in 45 oxide glasses and dense films.", "g_per_cm3": 2.84}, "thermal_conductivity": {"method": "Calculated by the harmonic theory of Allen and Feldman, in r²SCAN+rVV10 without spin, by our plane-wave PAW DFT code. That relaxed the cell's atoms again at its volume, to 0.003 eV/Å, and found its force constants by perturbation theory, at 500 eV and Γ. They were interpolated to 4×4×4 wavevectors, with the long-ranged forces of the Born charges. A mode's diffusivity sums its couplings to the others by the heat flux, and we gave that sum's delta function a Gaussian's standard deviation of 1.5 meV, which is four spacings of the lower half of the modes. The modes have Bose–Einstein statistics, and the structure is frozen at every temperature. Anharmonicity, the long free paths of sound waves, any electrons' heat and a film's interfaces are left out.", "known_error": "It usually reads low, and it failed its check on films. For about 55 bulk oxide glasses at room temperature, it gave a median 0.8 of the measured value, and 0.65 to 1.1 for eight in ten. About a quarter of those were measured as diffusivities, which we multiplied by our own heat capacities. For 19 oxide and nitride films the median was 0.8 too, but that range was 0.5 to 1.6, and it predicted the changes between one laboratory's films no better than assuming none. In–Zn and In–Ga–Zn oxides read 0.45 to 0.75, and no oxide of Hf or Zr could be checked. Other temperatures are nearly unchecked, and the cold values can be much lower still, as Si₃N₄'s was at 100 K.", "at_300_k_w_per_m_k": 1.18, "along_x_y_and_z_at_300_k_w_per_m_k": [1.21, 1.07, 1.26], "by_temperature_w_per_m_k": {"100 K": 0.491, "150 K": 0.749, "200 K": 0.94, "250 K": 1.08, "300 K": 1.18, "400 K": 1.31, "500 K": 1.39, "600 K": 1.44}}, "dielectric_response": {"method": "Perturbation theory in r²SCAN+rVV10 by our DFT code, on a shifted 2×2×2 mesh, with the ions' part from the harmonic modes at Γ. One soft mode can dominate that part in a cell.", "known_error": "These weren't themselves checked against measurements. In 356 oxide cells both constants were a median 2% above those of a method in VASP, whose static constant erred by about 25% against measured oxides. That one was 1.6 to 1.8 times too high for five of nine films with much La or Zr, and only 0.4 to 0.6 of the four highest measured constants, those of Nb₂O₅, SrTa₂O₆, LaLuO₃ and a bismuth borate.", "electronic_dielectric_constant": 2.6, "static_dielectric_constant": 6.65, "mean_born_charges_e": {"Al": 2.73, "O": -1.73, "Si": 3.18}}, "run_times": ["r²SCAN+rVV10 relaxation, perturbation theory with a field and Allen–Feldman sums in our DFT code (101 atoms): 339 s on 16 vCPUs (AMD EPYC)."]}